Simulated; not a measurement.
{"formula": "BaLa2ZnO5", "space_group": "I4/mcm", "property": "relaxed structure and ground state", "method": {"name": "revPBE", "program": "dft", "in_general": "The crystal is relaxed with density functional theory in a plane-wave PAW code, using revPBE, a GGA functional, with spin. DFT starts from a learned potential's guess (PET-MAD or PET-OMat) where that lies near the starting structure, and from the starting structure too where the guess goes far. A few collinear magnetic orders are tried wherever a moment survives, and the relaxation keeps the starting symmetry unless such an order lowers it. All this is at 0 K, for perfectly ordered crystals, without zero-point energy, spin–orbit coupling, a Hubbard U or long-range dispersion forces."}, "values": {"volume_Å3_per_atom": 16.02, "density_g_per_cm3": 6.46, "formation_energy_eV_per_atom": -2.636, "band_gap_eV": 3.27, "least_direct_gap_eV": 3.47, "magnetic_order": "none"}, "structure": {"cell": {"a": 6.992, "c": 11.794}, "sites": [["Ba", "4a", 0, 0, 0.25], ["La", "8h", 0.1776, 0.6776, 0], ["Zn", "4b", 0, 0.5, 0.25], ["O", "4c", 0, 0, 0], ["O", "16l", 0.1457, 0.6457, 0.367]], "relaxed_in": "revPBE", "starting_structure": "a measured one from the Crystallography Open Database", "before_relaxation": {"space_group": "I4/mcm", "cell": {"a": 6.91, "c": 11.598}, "sites": [["Ba", "4a", 0, 0, 0.25], ["La", "8h", 0.1737, 0.6737, 0], ["Zn", "4b", 0, 0.5, 0.25], ["O", "4c", 0, 0, 0], ["O", "16l", 0.1452, 0.6452, 0.3643]]}}, "measured": ["Measured at an unlisted temperature: a = 6.910 Å and c = 11.598 Å (Kaduk et al., Journal of Research of the National Institute of Standards and Technology, 1999; COD 6000290). The relaxed volume is 4.1% larger. In the measured cell, the relaxed fractional coordinates put every atom within 0.04 Å of its measured place."], "notes_on_the_results": {"notes": ["Relaxed BaLa₂ZnO₅: space group I4/mcm, 18 atoms in the primitive cell, 16.02 Å³ per atom, 6.46 g/cm³", "Neighbours: Ba has 10 O (2 at 2.95 and 8 at 3.01 Å). La has 8 O (2 at 2.35, 2 at 2.57 and 4 at 2.76 Å). Zn has 4 O at 1.99 Å [ZnO₄ tetrahedron, angles 92 to 119°]. O1 has 4 La at 2.57 Å and 2 Ba at 2.95 Å. O2 has 1 Zn at 1.99 Å, 3 La (1 at 2.35 and 2 at 2.76 Å) and 2 Ba at 3.01 Å. The shortest La–Zn distance is 3.43 Å, Ba–Zn 3.50 Å, La–La 3.51 Å and Ba–La 3.91 Å.", "Formation energy: −2.636 eV per atom, from bcc Ba (space group Im-3m), double hcp La (space group P6_3/mmc), hcp Zn (space group P6_3/mmc) and O₂ molecules.", "Magnetism: no moments survive from a start with parallel spins.", "Band gap (revPBE): 3.27 eV, indirect, from Γ to the zone-boundary point k = (0, 0, 1). The least direct gap is 3.47 eV, at the zone-boundary point k = (0, 0, 1). Here k is in the reciprocal axes of the conventional cell."]}, "run_times": {"this_calculation": ["revPBE single point, 2 runs (18 atoms): 7 s (32 k-points, spin-polarised) and 9 s (128 k-points) on 4 vCPUs (AMD EPYC).", "revPBE relaxation (18 atoms, 32 k-points, 6 steps): 12 s on 4 vCPUs (Intel Xeon).", "revPBE single point with band energies, 2 runs (18 atoms, 32 k-points): 7 s (bands at 12 k-points) and 14 s (bands at 42 k-points) on 4 vCPUs (AMD EPYC).", "Together these used 3.3 vCPU-minutes."]}}